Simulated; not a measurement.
{"formula": "YHfAg4", "space_group": "P4/mmm", "property": "plasma frequency and Fermi velocity", "method": {"name": "r²SCAN", "program": "The DFT code and BoltzTraP2 26.3.1", "known_error": "In our tests on 28 metals, its plasma frequencies missed the measured ones by 13% in the median and were mostly too high, most of all in the magnets Fe and FeSn, at 1.7 and 2.6 times the measured."}, "notes": ["BoltzTraP2 interpolated the bands from 570 irreducible k-points. The sums over the Fermi surface are at 300 K, without spin–orbit coupling. The plasma frequency is Drude's, unscreened. All electrons are taken to have one mean free path λ, which isn't calculated. Correlations that make electrons heavier are left out.", "These are the figures of the magnetic order that is given, and can change much with that order."], "caution": "The crystal's structure or ground state is in some doubt; see the notes after the results.", "structure": {"cell": {"a": 3.598, "c": 9.138}, "sites": [["Y", "1a", 0, 0, 0], ["Hf", "1d", 0.5, 0.5, 0.5], ["Ag", "2g", 0, 0, 0.3382], ["Ag", "2h", 0.5, 0.5, 0.1827]], "relaxed_in": "r²SCAN", "starting_structure": "a calculated one from the Open Quantum Materials Database"}, "values": {"plasma_frequency_eV": 3.35, "rms_fermi_velocity_1e5_m_per_s": 5.4, "resistivity_times_mean_free_path_1e-16_ohm_m2": 25.6, "lowest_plasma_frequency_eV": 2.07, "highest_plasma_frequency_eV": 3.84, "resistivity_times_mean_free_path_along_best_axis_1e-16_ohm_m2": 19.4, "resistivity_times_mean_free_path_along_worst_axis_1e-16_ohm_m2": 69.4}, "ground_state": {"method": "r²SCAN", "program": "dft", "energy_above_hull_meV_per_atom": 66, "magnetic_order": "antiferromagnetic", "kind_of_order_is_decided_in_this_method": false}, "notes_on_the_results": {"notes": ["The plasma frequency is 3.84 eV in the ab plane and 2.07 along c, with a root mean square of 3.35. On their own k-mesh, these sums have 0.29 states per eV and atom at the Fermi level.", "The resistivity times λ is 19.4 × 10⁻¹⁶ Ω m² in the ab plane and 69.4 along c, with a harmonic mean of 25.6.", "The remaining notes are on the crystal's structure and ground state.", "The magnetic order is undecided, since the lowest states are too close to rank with confidence. DFT often gives a metal weak moments that the real one lacks, so this one's may not be real."]}, "run_times": {"this_property": ["r²SCAN single point with band energies, 7 runs (12 atoms, 392 k-points, spin-polarised): from 32 s (bands at 45 k-points) to 1.7 min (bands at 570 k-points) on 16 vCPUs (AMD EPYC), summing to 8.2 min.", "BoltzTraP2, band interpolation and Boltzmann transport, 4 runs (12 atoms, 12 bands): from 6 s (45 irreducible k-points) to 9 s (570 irreducible k-points) on 4 vCPUs (Intel Xeon), summing to 28 s.", "Together these used 2.2 vCPU-hours."]}}